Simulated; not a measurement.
{"formula": "CdSe", "space_group": "P6_3mc", "property": "the gap and the moments in HISS, a hybrid with two range separations", "method": {"name": "a middle-range hybrid, starting from the crystal as relaxed in r²SCAN+rVV10", "program": "dft", "run_in": "HISS", "in_general": "HISS has exact exchange only at middle range (Lucero et al., 2012). Spin–orbit coupling and zero-point motion are left out. Allowing for those, in our tests it usually beat HSE06 in main-group semiconductors above 1.5 eV (tetrahedral ones mostly within 0.3), copper and silver halides, and wide-gap ionic crystals, though there it stays too narrow. Narrower gaps were too wide, and transition-metal oxides' by up to 3 eV. The DFT code gives the levels and the moments, and our own scripts find the band edges among them.", "caveats": ["The authors of HISS fitted its three parameters partly to the band gaps of a small set of solids, and this crystal may have been among them."]}, "notes": ["The DFT code calculated the crystal as relaxed in r²SCAN+rVV10, with no atom moved, in HISS, which has exact exchange only at middle range, on PBE: at most 36%, where two electrons are 0.8 Å apart, and none where they meet or are far apart."], "structure": {"cell": {"a": 4.317, "c": 7.041}, "sites": [["Cd", "2b", "1/3", "2/3", 0], ["Se", "2b", "1/3", "2/3", 0.3759]], "relaxed_in": "r²SCAN+rVV10", "starting_structure": "a measured one from the Crystallography Open Database"}, "values": {"band_gap_by_HISS_in_eV": 1.97, "excess_of_the_least_direct_gap_over_the_band_gap_by_HISS_in_eV": 0}, "notes_on_the_results": {"notes": ["Band gap (HISS): 1.97 eV, direct, at Γ. r²SCAN+rVV10's own gap is 1.09 eV, and direct."]}, "run_times": {"this_calculation": ["HISS single point (4 atoms, 196 k-points): 20 s on 16 vCPUs (Intel Xeon)."]}}